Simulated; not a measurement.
{"formula": "Mn2CrO5", "space_group": "P-1", "property": "relaxed structure and formation energy", "method": {"name": "r²SCAN", "program": "dft", "known_error": "On oxides and halides in our tests, it missed measured formation enthalpies by 0.07 eV per atom and volumes by 1% on average. Its competing phases and elements may have used any of our builds. Put on one zero, their energies agreed within 0.13 meV per atom in nine of ten, but about one magnetic run in fifty ended in another state."}, "notes": ["A learned potential took the relaxation's first steps, and DFT finished it. No distortion of lower symmetry was looked for, except any that an order of spins or orbitals brings, so the crystal may be unstable against one.", "The hull is built from a list of measured and predicted phases of these elements, in the same method. Most of those were relaxed by a learned potential and then loosely by DFT, which in a few left the potential's cell as it was.", "In our tests the cohesive energies of 22 transition metals missed by 0.4 eV per atom on average, and a compound carries its elements' errors in proportion.", "A label such as Mn1 counts that element's sites, in the structure's order.", "r²SCAN can choose the wrong magnetic order, or give one to a crystal that really has none."], "caution": "Some of these results are doubtful; see the notes after them.", "structure": {"cell": {"a": 4.952, "b": 5.368, "c": 7.136, "alpha": 108.9, "beta": 91.69, "gamma": 116.31}, "sites": [["Mn", "2i", 0.3713, 0.7307, 0.2843], ["Mn", "2i", 0.378, 0.7674, 0.7896], ["Cr", "1a", 0, 0, 0], ["Cr", "1b", 0, 0, 0.5], ["O", "2i", 0.0135, 0.3746, 0.1603], ["O", "2i", 0.1977, 0.9928, 0.2495], ["O", "2i", 0.2701, 0.8583, 0.5741], ["O", "2i", 0.3477, 0.4012, 0.6573], ["O", "2i", 0.4243, 0.1702, 0.9578]], "relaxed_in": "r²SCAN", "before_relaxation": {"source": "a calculated one from the Open Quantum Materials Database", "space_group": "C2/c", "cell": {"a": 9.886, "b": 5.028, "c": 7.1, "beta": 111.7}, "sites": [["Mn", "8f", 0.128, 0.4945, 0.2183], ["Cr", "4a", 0, 0, 0], ["O", "4e", 0, 0.7993, 0.25], ["O", "8f", 0.0792, 0.3401, 0.4439], ["O", "8f", 0.1914, 0.165, 0.1519]]}}, "values": {"formation_energy_eV_per_atom": -2.137, "energy_above_hull_meV_per_atom": 34, "cohesive_energy_eV_per_atom": 5.16, "band_gap_eV": 0.08, "gap_is_direct": true, "least_direct_gap_eV": 0.08, "density_g_per_cm3": 5.1, "volume_Å3_per_atom": 9.84, "magnetic_order": "ferrimagnetic", "kind_of_order_is_decided_in_this_method": false, "net_moment_μB_per_formula_unit": 4.0, "dimensions_of_bonding": 3, "is_polar": false, "nearest_neighbours_Å": {"Mn–O": 1.82, "Cr–O": 1.93}, "neighbours": {"Mn1": "6 O at 1.84 to 2.12 Å [MnO₆ octahedron, uneven bonds, angles 77 to 105°]", "Mn2": "6 O at 1.82 to 2.01 Å [MnO₆ octahedron, uneven bonds, angles 79 to 102°]", "Cr1 and Cr2": "6 O at 1.93 to 2.06 Å [CrO₆ octahedron, angles 83 to 97°]", "O1 and O4": "2 Mn at 1.82 to 1.91 Å and 1 Cr at 1.93 to 1.97 Å", "O2": "2 Mn at 2.00 and 2.02 Å and 2 Cr at 2.03 and 2.06 Å", "O3 and O5": "3 Mn at 1.88 to 2.12 Å and 1 Cr at 1.94 to 1.96 Å"}, "shortest_distances_of_other_pairs_Å": {"Mn–Mn": 2.66, "Mn–Cr": 2.89, "Cr–Cr": 3.57}, "lowest_mixture_of_other_formulas": [{"formula": "Mn3CrO6", "space_group": "Ia-3", "share_of_atoms": 0.417, "formation_energy_eV_per_atom": -2.185, "structure_is_from": "our own calculations"}, {"formula": "MnO2", "space_group": "P4_2/mnm", "share_of_atoms": 0.375, "formation_energy_eV_per_atom": -2.008, "structure_is_from": "the Materials Project"}, {"formula": "Cr2O3", "space_group": "R-3c", "share_of_atoms": 0.208, "formation_energy_eV_per_atom": -2.435, "structure_is_from": "the Materials Project"}], "energy_above_that_mixture_meV_per_atom": 34}, "notes_on_the_results": {"notes": ["As its structure relaxed, its spins took another pattern, or gathered on other atoms, than in any order that was first compared. In most such crystals with a gap, another of our runs found a state with parallel spins that lay nearly as low, or lower. So its lead over parallel spins may not measure their coupling, and the kind of order isn't decided.", "The crystal's relaxation began in space group C2/c with 16 atoms in the primitive cell, and didn't keep that symmetry.", "Through its 6 O, each Mn shares a face with 1 Mn, edges with 1 Mn and 2 Cr, and corners with 4 Mn (Mn–O–Mn 125 to 133°) and 3 Cr. Through its 6 O, each Cr shares edges with 4 Mn, and corners with 6 Mn and 2 Cr (Cr–O–Cr 122°).", "The formation energy is relative to antiferromagnetic δ-Mn (lower in r²SCAN than its usual form), antiferromagnetic bcc Cr and O₂ molecules.", "Another structure of this formula, one from OQMD in space group C2/c, lies 12 meV per atom above the crystal.", "Against the structure on which the magnetic orders were first compared, the lowest one's relaxation strains the crystal by up to 1.8% and shifts atoms by up to 0.11 Å.", "The band gap is direct, at the zone-boundary point k = (0, 0.5, 0). Both edges of the gap belong to the majority spin. Here k is in the reciprocal axes of the conventional cell.", "Without a U, the gap in r²SCAN of a compound with moments on an open d shell can be several times too narrow."]}, "run_times": {"relaxation_and_ground_state": ["The learned potential PET-OMat, first guess at the structure, which DFT may not use (16 atoms): 10 s on 4 vCPUs (AMD EPYC).", "r²SCAN single point, 2 runs (16 atoms, spin-polarised): 13 s (60 k-points) and 49 s (540 k-points) on 4 vCPUs (Intel Xeon 6975P-C).", "r²SCAN single point (16 atoms, 540 k-points, spin-polarised): 38 s on 16 vCPUs (AMD EPYC).", "r²SCAN relaxation (16 atoms, 240 k-points, spin-polarised, 7 steps): 1.8 min on 4 vCPUs (Intel Xeon Platinum 8259CL).", "r²SCAN relaxation (16 atoms, 240 k-points, spin-polarised, 8 steps): 40 s on 16 vCPUs (AMD EPYC).", "r²SCAN single point, 4 runs (spin-polarised): from 3 s (16 atoms, 200 k-points, light settings) to 4 s (16 atoms, 540 k-points) on one H100 GPU, summing to 13 s.", "r²SCAN single point, 21 runs (16 atoms, spin-polarised): from 16 s to 2.5 min (both of those: 200 k-points, light settings) on 4 vCPUs, summing to 20 min.", "r²SCAN single point, 12 runs (spin-polarised): from 9 s (16 atoms, 200 k-points, light settings) to 78 s (32 atoms, 270 k-points) on 16 vCPUs, summing to 6.5 min.", "r²SCAN relaxation, 7 runs (spin-polarised): from 24 s (32 atoms, 120 k-points, 6 steps) to 3.5 min (16 atoms, 280 k-points, 9 steps) on 16 vCPUs, summing to 8.1 min.", "r²SCAN relaxation (16 atoms, 240 k-points, spin-polarised, 10 steps): 8 s on one H100 GPU.", "r²SCAN relaxation (16 atoms, 240 k-points, spin-polarised, 7 steps): 3.2 min on 4 vCPUs (Intel Xeon).", "r²SCAN single point with band energies (16 atoms, 280 k-points, bands at 438 k-points, spin-polarised): 55 s on 16 vCPUs (Intel Xeon).", "r²SCAN single point with band energies (16 atoms, 280 k-points, bands at 7 k-points, spin-polarised): 79 s on 4 vCPUs (AMD EPYC).", "Together these used 6.3 vCPU-hours and 21 s of an H100."]}}